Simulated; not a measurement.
{"property": "XPS core-level shifts at a defect", "host": "β-Si₃N₄", "formula": "Si3N4", "space_group": "P6_3/m", "defect": "Al on a site of Si next to a vacancy of N", "symbol": "Al_Si–v_N(0)", "charge": 0, "series": ["Core-level shifts of Al in β-Si₃N₄", "Core-level shifts of the host's atoms around a guest on a site of Si next to a vacancy of N in β-Si₃N₄"], "method": "Every value is calculated by DFT, and not measured, in the plane-wave PAW program VASP 6.6.1. The cell has 168 sites, on a lattice from r²SCAN in our DFT code, with one mean-value k-point, a cutoff of 410 eV and the PAW files Al_GW, N and Si_GW. The start is the lowest state of this charge in an earlier search of many sites, shapes and spins, in r²SCAN and HSE06. Its relaxation is in the meta-GGA r²SCAN, as a closed shell. That state's bonds, charges and core levels are used to choose at most three atoms, within 5.5 Å of the defect. On that structure, r²SCAN, the screened hybrid HSE06 and the GGA PBEsol give each one's binding energy as the difference of two total energies (ΔSCF), without and with a whole core hole. Its electron leaves the cell, the valence electrons relax, and the atoms and the other core electrons are held. The hole has no spin, and there is no spin–orbit coupling. Such an energy holds a constant of the PAW file, so only its shift is given, from a reference in the same supercell. Our own code aligns each cell with the perfect one by its far atoms' core levels, and takes out the potential of a charged defect's images, as Kumagai and Oba's point charges (Phys. Rev. B 89, 195205) in the crystal's calculated static permittivity. Bader charges are from critic2, with the smooth valence density summed in the whole density's basins, so they can differ from all-electron ones. The warm-ups start from neutral atoms' density, which in a charged cell draws a harmless warning from VASP's mixer (BRMIX).", "definitions": "A positive shift is to a higher binding energy. It's that between two peaks of one sample, with one Fermi level, in the limit of few defects. A defect that moves the Fermi level also moves all the peaks together, which isn't counted. A charged defect's own potential is counted, with no screening by free carriers or by a nearby defect of the other sign. The initial-state part is from the Kohn–Sham core level in the ground state, and the screening part is the rest, which is negative where the electrons screen the hole better than at the reference. The final state is the one that an SCF with a closed shell reached, and there are no satellites, widths or intensities. Few atoms lie beside a dilute defect, so a shift doesn't show that its peak could be seen. A small v is a vacancy.", "lab_check": "This method missed its lab check, whose mark was a mean miss of 25%. On 36 shifts of a host's atom with one or two known bonds changed, r²SCAN's mean miss was 0.63 eV, or 56% of the measured shifts' mean size (59% in HSE06 and 52% in PBEsol). Of the 34 that were measured at 0.3 eV or more, it gave 33 the right sign and 1 almost no shift, but it gave the smaller shift of Si–H in silicon the wrong sign. All are lines of O, C, Si, Ge or As, so no metal's line was checked, and none was measured at a lone defect in a bulk crystal. They are of the same bond at a surface, at an interface or in a film, where its strain, screening and charge differ. Our shift was too large in 13 of the 14 where our defect was charged (mostly O–H), and too small in 15 of the 22 where it was neutral. On 6 shifts between two forms of a guest, mostly in heavily doped or implanted samples, r²SCAN's mean miss was 2.55 eV (89%), with every sign right. Most of that miss is from two shifts in SiO₂ between forms of opposite charge, which it made about 2.5 times too large.", "known_error": "In our tests in r²SCAN, a cell about twice as large moved 35 shifts at 16 charged defects by a mean 0.02 eV (1.5% of their mean size) and at most 0.08, and 12 shifts at 6 neutral ones by a mean 0.04 eV (6%) and at most 0.15, at a deep defect in silicon. A cutoff of 600 eV with harder PAW files for the light elements moved 20 shifts by a mean 0.01 eV (0.7%). Like atoms' core levels in the perfect cells differ by up to 0.04 eV, and mostly by under 0.01, so a shift of under 0.1 eV means little. Searching 61 defects again, with three times the random moves, found a lower state at 7 of their 183 stable charges (4%).", "notes": ["Any electrons in the empty site are counted in its neighbours' Bader charges, and can be shared out unevenly among like atoms, so only their sum is reliable.", "In our tests on a few gas molecules, the frozen core of this PAW file for Al put two Al 2p shifts a mean 0.15 eV (12%) off all-electron ΔSCF's in PySCF.", "In our tests on a few gas molecules, the frozen core of this PAW file for Si made Si 2p shifts about 10% larger than all-electron ΔSCF's in PySCF with bonds to F or Cl, and about 20% with bonds to O."], "lines": [{"line": "Al 2p", "atom": "Al1", "which": "the defect's own Al", "neighbours_in_r²SCAN": "3 N at 1.81 Å", "Bader_charge_in_r²SCAN_e": 2.34, "against": "the line of Al_Si(-1) in the same crystal", "shift_eV": {"r²SCAN": 1.27, "HSE06": 1.36, "PBEsol": 1.23}, "agreement_between_methods": "The three methods agree on the sign. They span 0.13 eV, or 10% of their mean size.", "parts_in_r²SCAN_eV": {"initial_state": 1.56, "screening": -0.29}, "alignment_and_images_included_in_r²SCAN_eV": 0.39, "reference_sites_in_r²SCAN": [{"neighbours": "4 N at 1.83 Å", "Bader_charge_e": 2.42}]}, {"line": "N 1s", "atom": "N4", "which": "the N whose bonds the defect changes most, or one of several such, which is on or near a site of its own, 1.8 Å from the nearest part of the defect", "neighbours_in_r²SCAN": "2 Si at 1.69 to 1.70 Å and 1 Al at 1.81 Å", "Bader_charge_in_r²SCAN_e": -2.32, "against": "the line of N on the same kind of site in the perfect crystal", "shift_eV": {"r²SCAN": -0.73, "HSE06": -0.73, "PBEsol": -0.7}, "shift_from_the_mean_line_of_all_its_sites_eV": {"r²SCAN": -0.63, "HSE06": -0.63, "PBEsol": -0.6}, "agreement_between_methods": "The three methods agree on the sign. They span 0.03 eV, or 4% of their mean size.", "parts_in_r²SCAN_eV": {"initial_state": -0.7, "screening": -0.03}, "alignment_and_images_included_in_r²SCAN_eV": -0.05, "reference_sites_in_r²SCAN": [{"is_this_atom's": true, "share": 0.75, "neighbours": "3 Si at 1.73 to 1.74 Å", "Bader_charge_e": -2.31, "shift_from_the_mean_eV": 0.1}, {"share": 0.25, "neighbours": "3 Si at 1.73 Å", "Bader_charge_e": -2.31, "shift_from_the_mean_eV": -0.3}]}, {"line": "Si 2p", "atom": "Si2", "which": "the Si whose bonds the defect changes most, or one of several such, which is on or near a site of its own, 1.7 Å from the nearest part of the defect", "neighbours_in_r²SCAN": "3 N at 1.73 to 1.75 Å", "Bader_charge_in_r²SCAN_e": 2.24, "against": "the line of Si in the perfect crystal", "shift_eV": {"r²SCAN": -0.07, "HSE06": 0.02, "PBEsol": -0.03}, "agreement_between_methods": "The three methods agree that it's within 0.1 eV of zero. They span 0.09 eV.", "parts_in_r²SCAN_eV": {"initial_state": 0.52, "screening": -0.59}, "alignment_and_images_included_in_r²SCAN_eV": -0.05, "reference_sites_in_r²SCAN": [{"neighbours": "4 N at 1.73 to 1.74 Å", "Bader_charge_e": 3.08}]}], "structure_in_r²SCAN": {"shape": "One Al lies on a 4-fold site of Si, with 3 N at 1.81 Å. A 3-fold site of N is empty, 1.75 Å from the Al. The empty site of N is of kind 2 of 2, which has 3 Si at 1.73 Å in the perfect crystal.", "largest_force_eV_per_Å": 0.02, "triplet_above_the_closed_shell_at_this_structure_and_k_point_eV": 3.24, "nearest_and_most_shifted_atoms": {"columns": "atom, x, y and z (Å from the defect's middle), Bader charge (e), and initial-state shift (eV; Al 2p, N 1s and Si 2p) from its own site in the perfect crystal, or for one of the defect's own atoms from its reference", "rows": ["Al1 -0.128 -0.868 -0.001 +2.34 +1.56", "Si2 -1.162 1.902 -0.001 +2.24 +0.52", "Si3 1.659 1.546 0.000 +2.29 +0.51", "N4 -0.951 -1.329 -1.542 -2.32 -0.70", "N5 -0.951 -1.329 1.540 -2.32 -0.69", "N6 1.556 -1.526 0.000 -2.31 -0.52", "N7 -2.579 0.871 0.000 -2.29 +0.40", "N8 1.527 3.274 0.002 -2.30 +0.25", "N9 2.515 1.088 1.442 -2.30 +0.24", "N10 2.515 1.088 -1.441 -2.30 +0.24", "N11 -1.239 2.849 1.450 -2.30 +0.24", "N12 -1.239 2.849 -1.453 -2.30 +0.24", "N13 0.125 0.861 2.861 -2.31 +0.14", "N14 0.125 0.861 -2.863 -2.31 +0.15", "Si15 -0.091 -0.867 2.923 +3.09 -0.26", "Si16 -0.092 -0.868 -2.925 +3.09 -0.26"]}, "references": {"Al_Si(-1)": "One Al lies on a 4-fold site of Si, with 4 N at 1.83 Å."}, "primitive_cell_Å": ["0.0000 0.0000 -2.9061", "3.8027 -6.5865 0.0000", "-7.6055 0.0000 0.0000"], "supercell_matrix": [[0, 2, 1], [0, 1, -1], [-4, -1, 0]], "nearest_image_Å": 13.2}, "run_times": ["r²SCAN relaxation in VASP, with core levels and a triplet's single point, 2 runs (167 to 168 atoms): 352 to 913 s each on 16 vCPUs (AMD EPYC).", "r²SCAN relaxation of the perfect cell in VASP, with core levels and Bader charges (168 atoms): 447 s on 16 vCPUs (AMD EPYC).", "r²SCAN single point in VASP, and its Bader charges in critic2, 3 runs (167 to 168 atoms): 244 to 274 s each on 16 vCPUs (AMD EPYC).", "r²SCAN single points without a core hole and with each, in VASP, from a semilocal warm-up, 4 runs (167 to 168 atoms): 382 to 858 s each on 16 vCPUs (AMD EPYC).", "HSE06 single point without a core hole, in VASP, from a semilocal warm-up, 3 runs (167 to 168 atoms): 680 to 746 s each on 16 vCPUs (AMD EPYC, Intel Xeon).", "HSE06 single point with a core hole, in VASP, from a semilocal warm-up, 7 runs (167 to 168 atoms): 664 to 1,069 s each on 16 vCPUs (AMD EPYC, Intel Xeon).", "PBEsol single points without a core hole and with each, in VASP, from a semilocal warm-up, 4 runs (167 to 168 atoms): 148 to 494 s each on 16 vCPUs (AMD EPYC, Intel Xeon).", "PBEsol single point without a core hole, in VASP, from a semilocal warm-up (168 atoms): 168 s on 16 vCPUs (AMD EPYC)."]}